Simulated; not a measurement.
{"material": "amorphous SiO₂/largely crystalline HfO₂ with an oxide layer of 75% Ti and 25% V", "family": "dipole layers between amorphous silica and largely crystalline hafnia", "design": {"dopant": "V", "codopant": "Ti", "share": 75}, "added_cations_1e14_per_cm2": {"Ti": 5.44, "V": 1.81}, "method": "Learned potentials made this structure. NEP89 quenched the two films, and PET-MAD relaxed them, and then, with every mass set to 25 u, melted the middle of the stack at 5000 K, held it at 3200 K for 4.5 ps, cooled it to 1400 K in 9 ps and then to 100 K, and relaxed it. r²SCAN at 500 eV (PAW, Γ point, dipole correction) then relaxed it for up to 12 steps, towards 0.12 eV/Å. Atoms tagged 0 stayed where the potentials put them, and those tagged 2 moved as one body. The undoped stacks' and crystalline oxides' values were calculated beforehand in the DFT code, with the same PAW files. A threshold shift is the vacuum step of a blank, which is the same stack with a layer of HfO₂, less this stack's.", "check_against_measurements": "This method missed its check: for six elements, differences between mean shifts were 0.32 V off, where 0.25 was allowed and predicting no change gives 0.44. That supports a large change's direction, and not its size. The other quantities are unchecked. Measured with Ti alone, in other stacks: about +0.25 V for 1 nm of its oxide (Maeng et al., Applied Physics Letters 96, 082905, 2010). No measured shift was compared for V.", "limits": "There is no silicon channel, gate metal or fixed charge, and the layer was put at the interface by hand. The potentials have no explicit long-range electrostatics. PET-MAD's energies favour large dipoles more than r²SCAN's do, so it probably exaggerates differences between layers. The slab's free faces can set its gap. The melt's height is fixed by an assumed volume for each oxide, which the added thickness mostly repeats.", "note": "This is one small glass. Its step scatters from glass to glass by 0.6 to 1.2 V, depending on the layer, so only the mean of many is a prediction. A state's shares are as the DFT code divides it among the atoms, and another division would give other shares.", "zero_of_the_shifts": "The blank only adds HfO₂ to HfO₂, which should shift nothing, yet its vacuum step lies 0.26 ± 0.05 V from that of the stack with no layer, for an unknown cause. So the zero of these shifts is unsure by about that much, and those from the blank were mostly more negative than the measured ones. This layer's mean shift is negative from the blank and positive from the stack with no layer, so the calculation doesn't show which way it moves a threshold.", "threshold_shift_of_all_cells_V": {"mean": -0.18, "standard_error": 0.066, "cells": 126, "mean_from_the_stack_with_no_layer": 0.095}, "r2SCAN": {"vacuum_step_hafnia_less_silica_eV": -1.771, "slab_gap_eV": 1.97, "highest_filled_state_shares": {"O": 0.93, "Si": 0.01, "Hf": 0.0, "Ti": 0.06, "V": 0.0}, "lowest_empty_state_shares": {"O": 0.26, "Si": 0.01, "Hf": 0.01, "Ti": 0.0, "V": 0.72}, "threshold_shift_V": -0.07, "largest_force_left_eV_per_angstrom": 0.1, "dopants": {"Ti": {"effective_coordination_number": 4.11, "oxygen_bond_angstrom": 1.834, "share_of_its_oxygens_on_Si": 0.43, "share_of_its_oxygens_on_Hf": 0.33}, "V": {"effective_coordination_number": 4.24, "oxygen_bond_angstrom": 1.743, "share_of_its_oxygens_on_Si": 0.25, "share_of_its_oxygens_on_Hf": 0.5}}, "Si_O_Si_bridges": 42, "oxygens_on_one_Si": 12, "O_O_bonds": 0}, "structure_from_the_learned_potentials": {"cell_angstrom": [10.5, 10.5, 30.0], "elements": "O Si O Si O O Si Si O Si O Si O O O O Si O O O O Si Si O O O Si O O O O O Si O O O O Si O O O O Si O O Si Si Si O O O Si O O Si O O O O O O Si Si O O O O O Si Si Si Si O Hf O O Hf O O O Hf Hf O O O Hf O Hf O Hf O O Hf O O O O Hf O O O O O Hf Hf O O Hf Hf O O Hf Hf O Hf O O Hf O O O O O O O O Hf O Hf O Hf O O O O O O Hf O O O Hf Hf Hf O O O O O O Ti Ti V O O O O O Ti V O O Ti Ti O O Ti O O", "tags": "0011100001111100010101111001100101010111011010111111001101100000000000111122222221121211112122221211111121212222222221211112222111221212111121111111111111111111111111111", "positions_angstrom": [[10.264, 2.8, 5.776], [2.263, 7.018, 7.32], [2.756, 5.6, 12.658], [7.448, 6.831, 12.898], [0.832, 5.934, 10.803], [3.798, 2.827, 8.565], [10.419, 5.594, 7.816], [8.931, 3.667, 6.285], [3.517, 6.931, 6.317], [2.302, 6.693, 13.806], [3.411, 1.876, 11.03], [3.615, 3.185, 10.153], [4.764, 4.034, 10.895], [4.199, 10.06, 10.74], [2.628, 7.058, 8.901], [5.298, 7.05, 8.141], [6.586, 6.3, 8.733], [5.264, 7.45, 16.185], [7.691, 7.498, 8.798], [8.217, 7.334, 11.532], [1.378, 5.684, 7.137], [9.543, 7.43, 17.101], [3.295, 9.57, 14.083], [8.977, 2.311, 10.159], [1.326, 0.26, 11.128], [4.754, 1.205, 6.624], [3.985, 2.627, 6.961], [6.717, 9.167, 10.7], [8.37, 3.468, 14.293], [5.816, 10.239, 8.594], [1.142, 0.468, 6.406], [0.685, 6.676, 13.731], [9.658, 3.0, 8.846], [3.017, 0.226, 13.019], [2.437, 2.69, 6.412], [9.711, 8.915, 16.345], [10.167, 6.987, 8.592], [6.114, 4.748, 11.376], [2.28, 4.021, 10.432], [4.849, 9.714, 14.52], [7.506, 3.908, 5.498], [1.071, 8.306, 10.715], [5.732, 10.339, 10.202], [3.308, 9.922, 7.716], [8.061, 1.329, 12.568], [5.055, 7.336, 6.554], [0.433, 9.703, 10.261], [8.034, 8.328, 10.243], [6.478, 5.719, 10.173], [7.217, 3.593, 11.568], [9.306, 9.417, 10.195], [1.661, 4.857, 11.664], [1.452, 8.335, 6.812], [1.031, 9.946, 8.813], [1.085, 7.062, 9.719], [2.876, 7.718, 18.353], [5.306, 8.948, 6.33], [0.534, 6.815, 17.115], [6.182, 5.812, 12.603], [5.923, 6.235, 5.688], [10.247, 4.506, 8.998], [1.723, 9.815, 7.391], [6.281, 4.722, 6.26], [6.855, 5.044, 7.749], [4.933, 3.802, 6.332], [8.547, 2.899, 7.667], [9.44, 5.187, 6.595], [0.447, 2.175, 8.261], [0.943, 2.064, 6.691], [4.836, 10.209, 7.289], [2.947, 0.412, 11.425], [7.694, 2.093, 11.182], [3.942, 5.09, 17.234], [2.286, 1.326, 20.394], [0.618, 6.348, 24.438], [0.612, 8.79, 24.5], [9.367, 2.402, 24.077], [2.363, 6.397, 22.479], [4.113, 6.347, 24.437], [2.364, 1.149, 22.495], [2.363, 7.643, 24.068], [5.565, 1.008, 16.945], [7.504, 2.497, 20.403], [9.364, 9.122, 22.686], [5.482, 2.542, 18.401], [5.866, 2.402, 24.077], [2.591, 0.081, 18.747], [5.774, 1.468, 20.409], [7.631, 7.804, 20.64], [2.296, 6.722, 20.366], [5.861, 6.401, 22.479], [3.517, 1.64, 16.48], [0.616, 4.984, 22.961], [2.364, 3.867, 22.68], [7.615, 8.79, 24.502], [0.615, 3.546, 24.496], [9.044, 7.912, 18.592], [9.364, 7.645, 24.07], [7.711, 10.464, 20.79], [4.15, 5.213, 20.632], [8.965, 0.16, 18.473], [7.898, 3.734, 17.112], [4.094, 10.477, 20.828], [9.439, 6.749, 20.399], [4.114, 10.236, 22.978], [0.653, 5.261, 20.906], [9.367, 6.397, 22.483], [0.585, 3.93, 19.374], [7.616, 10.238, 22.98], [5.866, 3.872, 22.682], [7.616, 1.104, 24.454], [2.365, 2.399, 24.078], [0.614, 10.236, 22.978], [9.368, 3.868, 22.678], [7.618, 4.984, 22.959], [0.618, 1.102, 24.454], [4.112, 8.788, 24.498], [9.447, 1.269, 20.372], [4.116, 1.102, 24.453], [6.09, 5.261, 18.713], [4.091, 2.532, 20.597], [9.536, 2.714, 18.914], [5.876, 0.077, 18.925], [5.866, 9.126, 22.69], [7.618, 3.546, 24.492], [5.865, 1.153, 22.495], [5.864, 7.644, 24.068], [0.579, 0.097, 20.79], [7.512, 9.21, 19.155], [0.638, 2.56, 20.824], [4.114, 4.983, 22.961], [2.363, 9.122, 22.687], [7.563, 5.253, 20.819], [9.365, 1.148, 22.497], [4.224, 9.881, 17.12], [7.613, 6.349, 24.432], [0.793, 0.603, 17.049], [3.984, 3.939, 19.013], [0.65, 7.753, 20.398], [4.069, 7.765, 20.644], [4.114, 3.545, 24.494], [7.833, 4.003, 19.081], [4.158, 9.186, 19.171], [5.901, 6.587, 20.373], [9.455, 5.258, 19.01], [5.865, 8.012, 18.846], [7.024, 8.053, 13.877], [2.953, 8.134, 13.441], [10.147, 4.745, 15.52], [9.093, 0.986, 15.583], [6.14, 8.733, 15.328], [5.592, 5.81, 16.86], [2.679, 0.27, 16.88], [2.274, 2.817, 18.863], [8.319, 6.568, 16.508], [6.888, 9.834, 16.631], [6.351, 1.699, 15.285], [2.341, 9.846, 15.399], [7.908, 1.813, 14.346], [9.716, 0.066, 16.853], [0.601, 4.082, 12.609], [6.414, 1.284, 10.556], [10.178, 5.162, 13.817], [2.325, 6.432, 17.166], [6.304, 5.007, 15.518], [8.514, 5.934, 13.724], [8.205, 4.773, 15.727], [2.675, 6.416, 15.366], [2.081, 5.328, 18.805]]}, "structure_after_r2SCAN": {"cell_angstrom": [10.5, 10.5, 30.0], "elements": "O Si O Si O O Si Si O Si O Si O O O O Si O O O O Si Si O O O Si O O O O O Si O O O O Si O O O O Si O O Si Si Si O O O Si O O Si O O O O O O Si Si O O O O O Si Si Si Si O Hf O O Hf O O O Hf Hf O O O Hf O Hf O Hf O O Hf O O O O Hf O O O O O Hf Hf O O Hf Hf O O Hf Hf O Hf O O Hf O O O O O O O O Hf O Hf O Hf O O O O O O Hf O O O Hf Hf Hf O O O O O O Ti Ti V O O O O O Ti V O O Ti Ti O O Ti O O", "tags": "0011100001111100010101111001100101010111011010111111001101100000000000111122222221121211112122221211111121212222222221211112222111221212111121111111111111111111111111111", "positions_angstrom": [[10.264, 2.8, 5.776], [2.263, 7.018, 7.32], [2.939, 5.531, 12.54], [7.637, 6.672, 12.843], [0.878, 5.91, 10.814], [3.798, 2.827, 8.565], [10.419, 5.594, 7.816], [8.931, 3.667, 6.285], [3.517, 6.931, 6.317], [2.52, 6.576, 13.731], [3.349, 1.876, 11.05], [3.679, 3.146, 10.147], [4.856, 3.903, 10.942], [4.227, 10.063, 10.726], [2.628, 7.058, 8.901], [5.298, 7.05, 8.141], [6.586, 6.3, 8.733], [5.499, 7.139, 16.133], [7.691, 7.498, 8.798], [8.307, 7.268, 11.473], [1.378, 5.684, 7.137], [9.815, 7.127, 16.99], [3.499, 9.422, 14.001], [9.019, 2.257, 10.141], [1.356, 0.203, 11.173], [4.754, 1.205, 6.624], [3.985, 2.627, 6.961], [6.739, 9.13, 10.708], [8.58, 3.183, 14.221], [5.816, 10.239, 8.594], [1.142, 0.468, 6.406], [0.9, 6.566, 13.734], [9.658, 3.0, 8.846], [3.148, 0.139, 13.024], [2.437, 2.69, 6.412], [10.005, 8.615, 16.246], [10.167, 6.987, 8.592], [6.191, 4.673, 11.366], [2.4, 4.09, 10.292], [5.05, 9.496, 14.452], [7.506, 3.908, 5.498], [1.052, 8.281, 10.712], [5.762, 10.309, 10.198], [3.308, 9.922, 7.716], [8.157, 1.17, 12.473], [5.055, 7.336, 6.554], [0.448, 9.691, 10.265], [8.067, 8.312, 10.234], [6.455, 5.679, 10.159], [7.316, 3.536, 11.558], [9.318, 9.422, 10.197], [1.801, 4.834, 11.573], [1.452, 8.335, 6.812], [1.031, 9.946, 8.813], [1.09, 7.042, 9.716], [3.139, 7.345, 18.246], [5.306, 8.948, 6.33], [0.797, 6.496, 17.025], [6.31, 5.73, 12.599], [5.923, 6.235, 5.688], [10.247, 4.506, 8.998], [1.723, 9.815, 7.391], [6.281, 4.722, 6.26], [6.855, 5.044, 7.749], [4.933, 3.802, 6.332], [8.547, 2.899, 7.667], [9.44, 5.187, 6.595], [0.447, 2.175, 8.261], [0.943, 2.064, 6.691], [4.836, 10.209, 7.289], [2.978, 0.384, 11.437], [7.746, 2.026, 11.156], [4.155, 4.712, 17.09], [2.502, 0.962, 20.287], [0.845, 5.964, 24.322], [0.84, 8.406, 24.384], [9.594, 2.018, 23.961], [2.59, 6.014, 22.363], [4.34, 5.963, 24.32], [2.592, 0.766, 22.379], [2.59, 7.26, 23.952], [5.803, 0.7, 16.876], [7.733, 2.128, 20.313], [9.591, 8.738, 22.57], [5.75, 2.231, 18.318], [6.093, 2.018, 23.961], [2.804, -0.3, 18.665], [5.997, 1.116, 20.317], [7.868, 7.429, 20.514], [2.532, 6.34, 20.252], [6.088, 6.018, 22.363], [3.782, 1.353, 16.448], [0.844, 4.601, 22.845], [2.591, 3.484, 22.564], [7.842, 8.406, 24.386], [0.842, 3.163, 24.38], [9.302, 7.574, 18.484], [9.591, 7.262, 23.954], [7.956, 10.082, 20.677], [4.371, 4.844, 20.509], [9.203, -0.179, 18.347], [8.128, 3.429, 17.009], [4.326, 10.116, 20.728], [9.677, 6.387, 20.28], [4.342, 9.853, 22.862], [0.891, 4.883, 20.786], [9.594, 6.014, 22.367], [0.803, 3.562, 19.247], [7.843, 9.854, 22.864], [6.093, 3.489, 22.566], [7.843, 0.721, 24.338], [2.592, 2.016, 23.962], [0.842, 9.853, 22.862], [9.595, 3.484, 22.562], [7.845, 4.6, 22.843], [0.845, 0.719, 24.338], [4.34, 8.404, 24.382], [9.669, 0.901, 20.258], [4.343, 0.718, 24.337], [6.317, 4.946, 18.585], [4.312, 2.175, 20.48], [9.741, 2.358, 18.809], [6.104, -0.259, 18.835], [6.093, 8.742, 22.574], [7.845, 3.163, 24.376], [6.092, 0.77, 22.379], [6.091, 7.26, 23.952], [0.801, -0.273, 20.678], [7.746, 8.858, 19.03], [0.856, 2.195, 20.699], [4.341, 4.6, 22.845], [2.591, 8.739, 22.571], [7.777, 4.876, 20.707], [9.593, 0.765, 22.381], [4.46, 9.554, 17.03], [7.84, 5.966, 24.316], [1.04, 0.351, 16.98], [4.193, 3.576, 18.896], [0.896, 7.376, 20.279], [4.296, 7.404, 20.543], [4.341, 3.161, 24.378], [8.044, 3.641, 18.986], [4.39, 8.832, 19.077], [6.135, 6.239, 20.257], [9.672, 4.903, 18.899], [6.095, 7.679, 18.756], [7.311, 7.863, 13.894], [3.146, 8.012, 13.321], [10.377, 4.478, 15.4], [9.32, 0.666, 15.488], [6.322, 8.471, 15.285], [5.8, 5.467, 16.736], [2.928, -0.023, 16.82], [2.498, 2.444, 18.757], [8.6, 6.278, 16.375], [7.115, 9.509, 16.589], [6.579, 1.404, 15.228], [2.555, 9.602, 15.341], [8.116, 1.529, 14.276], [9.982, -0.234, 16.749], [0.825, 3.967, 12.527], [6.436, 1.256, 10.552], [10.418, 5.034, 13.73], [2.583, 6.091, 17.052], [6.556, 4.731, 15.379], [8.715, 5.689, 13.558], [8.45, 4.469, 15.632], [2.969, 6.234, 15.256], [2.312, 4.96, 18.68]]}, "run_times": ["melt and quench of 2 cells with the learned potential PET-MAD, 64 runs (169 atoms): 1,965 to 6,290 s each on 4 vCPUs (AMD EPYC, Intel Xeon).", "r²SCAN relaxation, 128 runs (169 atoms): 113 to 1,026 s each on 16 vCPUs (AMD EPYC, Intel Xeon).", "HSE06 single point, 4 runs (169 atoms): 698 to 1,092 s each on 16 vCPUs (AMD EPYC, Intel Xeon)."]}